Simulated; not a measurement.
{"property": "binding of a point defect to a dislocation", "host": "CdTe", "host_structure": "zinc-blende", "dislocation": "30° Shockley partial", "burgers_vector": "1/6⟨112⟩, 2.68 Å long", "line": "⟨110⟩", "glide_plane": "{111}", "core": "Cd core", "form": "glide set, unreconstructed", "defect": "In in place of Cd", "series": ["Substitutes for Cd, and its vacancy, at the 30° Shockley partial (Cd core) in CdTe, by defect", "In in place of Cd at the dislocations of CdTe, by dislocation"], "definition": "The defect's energy in the perfect crystal less that at its best place found at the core, each over the same cell without it, so that a positive value means attraction. The defect is defined by the atoms added and removed, and may take any shape. The main value has the Fermi level at the middle of each method's own gap, and on each side the charge that HSE06 makes stable there, among those found. The cores' own bands keep their filling.", "cell": "A periodic cell of 576 atoms, 18.5 Å long along the line, has two straight dislocations of opposite sign, joined by a ribbon of intrinsic stacking fault. Each lies 22 Å from the nearest other, and the cell was strained to cancel its mean stress, except along the line. The two cores are chemically unlike, and can carry opposite charges, which shifts each one's electrostatic potential. One dislocation takes the defect.", "method": "Plane-wave PAW DFT in our DFT code, at 0 K, with no vibrations or spin–orbit coupling. Every run has a cutoff of 330 eV (the middle of its fade, and below the program's default for many elements), with our DFT code's larger frozen core for Cd and Te, and Gaussian smearing of 0.01 eV. r²SCAN relaxed the structures, at its own lattice. The values in HSE06 and a dielectric-dependent r²SCAN hybrid (13.3% exact exchange, which is 1/ε∞ in r²SCAN) are single points on those. Each supercell's energy follows our DFT code's search for lower electronic states, magnetic ones included. The reference is a perfect supercell of 576 atoms with the same length along the line. Forces are under 0.02 eV/Å, at the k-point (¼, ¼, ¼). Charged cells have Kumagai and Oba's correction, with r²SCAN's static permittivity (a mean of 10.7), and the two cells are aligned by the potential at the atoms farthest from the cores. A charge counts only where our own test finds its carriers bound to the defect, and not spread through the cell or along a core. A carrier that only a hybrid's own relaxation would trap is missed.", "search": "At the core the learned potential PET-MAD made 56 relaxations, from unlike sites and from random leaps. At each charge of the main search another learned potential relaxed 35 starts. DFT relaxed 17 structures: the lowest of those and some sites picked for their strain or bonding, and at other charges its own lowest and some with a bond opened, and some for their likeness to the crystal's best. The perfect crystal was searched likewise, with 4 in DFT.", "known_errors": "This kind of calculation missed its small check against measurements. In Si, r²SCAN binds neutral O 44% and neutral B 90% more strongly than measured, and neutral Au 53% more weakly, though measurements average over sites. A weaker check of sites, mostly against images of nitride alloys, passed with 9 of 10: in eight cases in GaN, AlN and diamond (four from one experiment) r²SCAN puts the solute on the observed side of the core, as its size alone would, and in GaN it picks the dislocation that gathers more Al, but not the one that gathers more Mg. Binding energies in other hosts, and the charge levels, are unchecked. In 15 repeats, a cell with 1.8 times the atoms changed r²SCAN's binding by 0.025 eV (3%) on average, and by up to 0.08 eV (20%) for a charged dopant in GaAs. In 5, a longer line changed it by 0.016 eV (1%) on average. In 29 random cases, two searches from different seeds, one twice as wide and neither with exchanges of atoms, gave main values within 0.05 eV in 25. For a vacancy and an interstitial in SiC they differed by 0.6 and 0.7 eV (19 and 66%). In 6 cases the energy at some charge differed by over 0.1 eV, so the other charges and the levels are less sure. On 67 bindings in 14 semiconductors, r²SCAN in VASP differed by 0.024 eV (2%) on average, and at most by 0.18 eV (43%), for Cu in InP. That leaves out five in which VASP ended in another spin state, and those in which it gave no value. In 58 tests of r²SCAN, PBEsol and RPBE on small cells, these settings gave forces within 0.5% of those at 600 eV with the default cores.", "doubts": ["A charged defect's binding here includes the electrostatic potential of a charged line, which depends on the distance to the other core, and in a real crystal on its screening.", "Some of these results are doubtful; see the notes after them."], "charge": {"at_the_core": 1, "in_the_perfect_crystal": 1}, "binding_energy_eV": {"r²SCAN": -0.17, "HSE06": -0.18, "dielectric-dependent r²SCAN hybrid": -0.18}, "agreement": "All find repulsion. They span 0.01 eV, or 6% of their mean size.", "by_charge": {"+1": {"r²SCAN at the core": "4 Te at 2.80–2.85 Å, 0.0 μB", "r²SCAN in the perfect crystal": "4 Te at 2.83 Å, 0.0 μB", "binding_eV": {"r²SCAN": -0.17, "HSE06": -0.18}}, "0": {"r²SCAN at the core": "4 Te at 2.85–2.89 Å, 1.0 μB, and metastable, as freeing carriers to a band gains 0.28 eV", "r²SCAN in the perfect crystal": "leaves electrons in a band"}, "−1": {"r²SCAN at the core": "1 Cd + 3 Te at 2.79–2.98 Å, 0.0 μB", "r²SCAN in the perfect crystal": "leaves electrons in a band"}, "−3": {"r²SCAN at the core": "leaves electrons in a band", "r²SCAN in the perfect crystal": "not calculated"}}, "charge_levels": {"about": "Transitions between the charges that count, in eV above the perfect crystal's valence edge, so with no shallow, hydrogen-like ones. HSE06 has only the charges that r²SCAN makes stable in or near its gap, at the core or in the crystal. The core's are given only within the window in which the clean core stays neutral, as judged by the clean array's bands and by opening or forming a bond to trap two carriers, with like trials of one.", "r²SCAN": {"crystal's_gap": 1.17, "in_the_perfect_crystal": "none found", "window": [0.36, 1.12], "at_the_core": {"+1/−1": 0.52}, "binding_eV_with_the_Fermi_level_at_the_window's_ends": [-0.17, 1.03]}, "HSE06": {"crystal's_gap": 1.52, "in_the_perfect_crystal": "none found", "window": [0.38, 1.46], "at_the_core": {"+1/−1": 0.81}, "binding_eV_with_the_Fermi_level_at_the_window's_ends": [-0.18, 1.12]}}, "by_place": {"about": "r²SCAN's binding at each unlike place that it relaxed, with the charge +1 there and in the perfect crystal. It leaves out 1 where the defect didn't hold that charge or the other dislocation changed, which may be lower.", "columns": ["x from the core's middle (Å)", "y", "the clean site's volume (% over the crystal's)", "nearest atoms", "binding (eV)"], "rows": [[-11.4, -11.5, 0.0, "4 Te at 2.83 Å", 0.0, "between the dislocations"], [-5.3, 3.7, -1.2, "4 Te at 2.80–2.85 Å", -0.17], [2.7, 3.7, -2.0, "4 Te at 2.80–2.84 Å", -0.23], [-1.4, 3.8, -2.0, "4 Te at 2.79–2.85 Å", -0.27], [-2.0, -4.0, 2.8, "4 Te at 2.82–2.87 Å", -0.35], [3.8, -0.1, -1.5, "4 Te at 2.79–2.88 Å", -0.38], [0.0, 0.2, 15.4, "3 Te at 2.74–2.75 Å", -0.73]]}, "structures_in_r²SCAN": {"about": "Of the main states. Atoms are given in Å from the guest, with z along the line, and at the core y normal to {111}. The crystal's nearest neighbours are 2.84 Å apart. A Löwdin charge depends on its basis, and suits only a comparison of the two places.", "clean_core": {"period_ang": 4.64, "in_9.27_ang_of_line": {"rings_of_3_4_5_or_7_atoms": {}, "atoms_without_their_four_usual_neighbours": {"Cd bonded to 3 Te": 2}}, "shortest_and_longest_bonds_ang": {"Cd–Te": [2.75, 2.91]}, "least_and_greatest_bond_angle_deg": [93, 125]}, "at_the_core": {"ang_from_the_core's_middle": 6.4, "side": "the extra half-plane's (compressed)", "clean_site's_Voronoi_volume_percent_over_the_crystal's": -1.2, "clean_site's_neighbours": {"Te": 4}, "electron's_potential_energy_at_the_clean_site_over_the_far_atoms'_eV": -0.18, "nearest_atoms": "4 Te at 2.80–2.85 Å", "ang_off_its_site": 0.01, "host_atoms_that_moved_over_0.3_bonds": 0, "Lowdin_charge_e": 0.18, "moment_added_to_the_cell_muB": 0.0, "charge_correction_eV": 0.06, "atoms": ["In 0.00 0.00 0.00", "Te -2.61 -1.00 0.09", "Te -0.03 2.81 -0.08", "Te 1.34 -0.98 -2.31", "Te 1.36 -0.95 2.32", "Cd 3.97 0.15 2.07", "Cd -2.39 -3.88 0.30", "Cd 1.56 -3.83 -1.98", "Cd -3.99 -0.01 -2.29", "Cd -1.42 3.77 2.29", "Cd -0.03 0.03 4.67", "Cd 2.66 3.84 -0.25", "Cd -3.99 -0.02 2.45", "Cd -0.03 0.03 -4.68", "Cd 3.95 0.14 -2.53", "Cd -1.41 3.77 -2.45", "Cd 1.55 -3.81 2.62"]}, "in_the_perfect_crystal": {"nearest_atoms": "4 Te at 2.83 Å", "ang_off_its_site": 0.0, "host_atoms_that_moved_over_0.3_bonds": 0, "Lowdin_charge_e": 0.19, "moment_added_to_the_cell_muB": 0.0, "charge_correction_eV": 0.06, "atoms": ["In 0.00 0.00 0.00", "Te -2.67 -0.94 0.00", "Te 0.00 2.83 0.00", "Te 1.33 -0.94 2.31", "Te 1.33 -0.94 -2.31", "Cd 4.06 0.02 -2.30", "Cd -1.36 3.79 -2.37", "Cd 1.33 -3.84 -2.30", "Cd 4.06 0.02 2.30", "Cd -4.03 0.02 2.37", "Cd -2.66 -3.84 0.00", "Cd 2.73 3.79 0.00", "Cd 1.33 -3.84 2.30", "Cd -4.03 0.02 -2.37", "Cd -1.36 3.79 2.37", "Cd -0.03 0.02 -4.67", "Cd -0.03 0.02 4.67"]}}, "notes_on_the_results": {"doubts": ["The defect is hardly bound or is repelled, so the value is only that of the best place tried, 6 Å from the core's middle, and would tend to zero farther out."]}, "run_times": ["r²SCAN relaxation of the host alone in the dipole's cell, with a search for lower electronic states, in our DFT code (576 atoms): 81 s on one H200.", "a search of a defect's sites and shapes, with the learned potential PET-MAD, 2 runs (576 atoms): 123 to 224 s each on 16 vCPUs (AMD EPYC, Intel Xeon).", "r²SCAN relaxation of the defect in the dipole's cell, with a search for lower electronic states, in our DFT code, 17 runs (576 atoms): 69 to 428 s each on one H100.", "relaxations with a learned potential, and not DFT, 7 runs (576 atoms): 3 to 9 s each on one shared H100.", "r²SCAN relaxation of the host after the guest has left, in the dipole's cell, with a search for lower electronic states, in our DFT code (576 atoms): 94 s on one H100.", "HSE06 single point of the defect in the dipole's cell, with a search for lower electronic states, in our DFT code, 2 runs (576 atoms): 177 to 182 s each on one H100.", "HSE06 single point of the host alone in the dipole's cell, with a search for lower electronic states, in our DFT code (576 atoms): 143 s on one H200.", "r²SCAN relaxation of carriers that the clean core traps, in the dipole's cell, with a search for lower electronic states, in our DFT code, 2 runs (576 atoms): 77 to 381 s each on one H200.", "r²SCAN relaxation of carriers that the clean core traps, in the dipole's cell, with a search for lower electronic states, in our DFT code, 4 runs (576 atoms): 81 to 231 s each on one H100.", "dielectric-dependent r²SCAN hybrid single point of the defect in the dipole's cell, with a search for lower electronic states, in our DFT code (576 atoms): 250 s on one H100.", "dielectric-dependent r²SCAN hybrid single point of the host alone in the dipole's cell, with a search for lower electronic states, in our DFT code (576 atoms): 204 s on one H200.", "r²SCAN relaxation of the host alone in the perfect supercell, with a search for lower electronic states, in our DFT code (576 atoms): 61 s on one H100.", "r²SCAN relaxation of the defect in the perfect supercell, with a search for lower electronic states, in our DFT code, 4 runs (576 atoms): 66 to 104 s each on one H100.", "HSE06 single point of the defect in the perfect supercell, with a search for lower electronic states, in our DFT code (576 atoms): 178 s on one H100.", "HSE06 single point of the host alone in the perfect supercell, with a search for lower electronic states, in our DFT code (576 atoms): 135 s on one H200.", "dielectric-dependent r²SCAN hybrid single point of the defect in the perfect supercell, with a search for lower electronic states, in our DFT code (576 atoms): 246 s on one H100.", "dielectric-dependent r²SCAN hybrid single point of the host alone in the perfect supercell, with a search for lower electronic states, in our DFT code (576 atoms): 201 s on one H200."]}